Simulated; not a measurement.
{"formula": "Li3Y3NpTe8", "space_group": "R-3m", "property": "band gap", "method": {"name": "HSE06, without phonons or spin–orbit coupling", "program": "dft", "known_error": "We have no test on such magnets, and in our tests on four magnetic dioxides of actinides HSE06 missed the measured gap by 0.3 eV on average."}, "notes": ["Whether the gap is direct is judged in the zone of the magnetic cell, which is twice as large as the crystal's primitive cell and folds its bands.", "HSE06 with spin–orbit coupling isn't set up here for magnets.", "Spin–orbit coupling, which is left out, splits a partly filled f shell, and may change this gap markedly.", "The remaining notes are on the crystal's structure and ground state.", "A partly filled 5f shell has several states in r²SCAN, and a calculation can end in one that is up to 0.1 eV per atom above the lowest, with another gap and another ranking of the magnetic orders.", "The ground state's moments on neptunium are the spins alone, without the orbital moments that spin–orbit coupling brings. The real moments on neptunium, and their order, may be quite different, or they may vanish.", "r²SCAN+rVV10 can choose the wrong magnetic order, or give one to a crystal that really has none."], "caution": "The crystal's structure or ground state is in some doubt; see the notes after the results.", "values": {"band_gap_eV": 1.42, "gap_type": "indirect", "least_direct_gap_eV": 1.54, "band_gap_with_spin_orbit_eV": null}, "structure": {"cell": {"a": 8.667, "c": 20.987}, "sites": [["Li", "9d", 0.5, 0, 0.5], ["Y", "9e", 0.5, 0, 0], ["Np", "3a", 0, 0, 0], ["Te", "6c", 0, 0, 0.2481], ["Te", "18h", 0.1662, 0.8338, 0.0846]], "relaxed_in": "r²SCAN+rVV10", "starting_structure": "a calculated one from the Alexandria database"}, "ground_state": {"method": "r²SCAN+rVV10", "program": "dft", "energy_above_hull_meV_per_atom": 39, "band_gap_eV": 0.89, "band_gap_with_spin_orbit_eV": 0.72, "magnetic_order": "antiferromagnetic", "kind_of_order_is_decided_in_this_method": false}, "notes_on_the_results": {"notes": ["The remaining notes are on the crystal's structure and ground state.", "The magnetic order is undecided, since the states that were compared may fill their orbitals differently.", "The ground state's band edges weren't searched for again with spin–orbit coupling, so its gap with that may be too wide."]}, "run_times": {"this_property": ["HSE06 single point with band energies, 2 runs (30 atoms, 8 k-points, bands at 9 k-points, spin-polarised): 31 to 63 min each on 32 vCPUs (Intel Xeon).", "PBEsol+U single point, 2 runs (30 atoms, 4 k-points, spin-polarised): 6.6 to 23 min each on 4 vCPUs (Intel Xeon).", "PBEsol+U search for the lowest filling of the orbitals (30 atoms, 4 k-points, spin-polarised, light settings): 9.4 min on 4 vCPUs (Intel Xeon).", "Together these used 53 vCPU-hours."]}}